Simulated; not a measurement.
{"formula": "Na2SrUBr8", "space_group": "P2/m", "property": "effective masses", "method": {"name": "r²SCAN+U without spin–orbit coupling or phonons, as the bare bands' conductivity masses, averaged over each edge's carriers at 300 K", "program": "Our DFT code and BoltzTraP2 26.3.1"}, "notes": ["A carrier's mass is the harmonic mean over directions.", "The distance to the next band is the least at one k-point, among the states within 0.1 eV of the edge.", "A density-of-states mass is that of one band with both spins which would hold as many carriers.", "The moments are held in their order, which a real crystal may have lost at 300 K. Another order, even of nearly the same energy, can halve or double a heavy mass.", "These masses can depend strongly on the U, and with the same U two codes differed by a quarter in one of our tests. Real carriers in such a crystal may hop as small polarons, which are left out.", "In reality an actinide's 5f bands are much changed by spin–orbit coupling and by correlation, which are left out, so the figures for any edge that is made of them are only a rough guide.", "Coordinates of k are in the reciprocal axes of the conventional cell.", "The remaining notes are on the crystal's structure and ground state.", "The ground state's moments on uranium are the spins alone, without the orbital moments that spin–orbit coupling brings. The real moments on uranium, and their order, may be quite different, or they may vanish.", "In our tests on UO₂, CeO₂ and CeF₃, the gap in r²SCAN+U was about 1 to 3 eV too narrow (against the measured gaps in Chen and Kaltsoyannis, J. Phys. Chem. C 126, 11426, 2022; Lukens et al., Chemical Science, 2023; and Itoh et al., Journal of Luminescence, 2009).", "r²SCAN+U can choose the wrong magnetic order, or give one to a crystal that really has none."], "caution": "Some of these results are doubtful; see the notes after them.", "structure": {"cell": {"a": 6.744, "b": 8.934, "c": 6.997, "beta": 92.25}, "sites": [["Na", "2i", 0, 0.2376, 0], ["Sr", "1g", 0.5, 0, 0.5], ["U", "1h", 0.5, 0.5, 0.5], ["Br", "2m", 0.233, 0, 0.1594], ["Br", "2n", 0.2452, 0.5, 0.1783], ["Br", "4o", 0.2668, 0.2745, 0.6577]], "relaxed_in": "r²SCAN+U (U = 1 eV on uranium)", "starting_structure": "a calculated one from the Alexandria database"}, "values": {"electron_mass_mₑ": 14, "electron_masses_by_direction_mₑ": {"at 4° from [101]": 6.6, "at 7° from [10−1]": 34, "along b": 36}, "electron_density_of_states_mass_mₑ": 7.5, "effective_density_of_conduction_states_at_300_K_per_cm3": 5.2e+20, "conduction_bottom_at": "zone-boundary point k = (0, 0, 0.5)", "distance_to_the_next_conduction_band_of_its_spin_eV": 0.0, "distance_to_the_conduction_bottom_of_the_other_spin_eV": 1.01, "hole_mass_mₑ": 7.8, "hole_masses_by_direction_mₑ": {"at 16° from the normal to the bc plane": 4.3, "at 16° from c": 9.5, "along b": 20}, "hole_density_of_states_mass_mₑ": 4.2, "effective_density_of_valence_states_at_300_K_per_cm3": 2.1e+20, "valence_top_at": "Γ", "distance_to_the_next_valence_band_of_its_spin_eV": 0.0, "distance_to_the_valence_top_of_the_other_spin_eV": 0.06}, "ground_state": {"method": "r²SCAN+U", "program": "our DFT code", "energy_above_hull_meV_per_atom": 44, "magnetic_order": "ferromagnetic", "kind_of_order_is_decided_in_this_method": false}, "repeats": [{"of": "a calculation of effective masses", "report": ["Carrier masses, on the structure that our DFT code relaxed, by BoltzTraP2 on VASP's bands in r²SCAN+U without spin–orbit coupling, whose gap is 1.75 eV. They are averaged over the carriers in all of a band edge's valleys at 300 K, with one relaxation time. Below, k is in the reciprocal axes of the conventional cell.", "Electrons, whose edge lies at the zone-boundary point k = (0, 0, 0.5): 12.0 mₑ at 3° from [101], 21.9 along b and 49.0 at 5° from [10−1], with a harmonic mean of 20.1. Their density-of-states mass, that of one band with both spins which would hold as many carriers as all their valleys do, is 11.6 mₑ. At the edge's own wavevector, the next band of its spin lies 0.05 eV higher. Among the states within 0.1 eV of the edge, that vertical distance falls to zero. The other spin's edge lies about 1.02 eV higher.", "Holes, whose edge lies at Γ: 4.53 mₑ at 2° from the normal to the bc plane, 8.63 at 2° from c and 16.5 along b, with a harmonic mean of 7.56. Their density-of-states mass, that of one band with both spins which would hold as many carriers as all their valleys do, is 3.94 mₑ. At the edge's own wavevector, the next band of its spin lies 0.18 eV lower. Among the states within 0.1 eV of the edge, that vertical distance falls to zero. The other spin's edge lies about 0.08 eV lower.", "Each run chooses its own uniform k-mesh, which here has 126 points, so part of any difference from another run may be the mesh's.", "These masses can depend strongly on the U, and with the same U two codes differed by a quarter in one of our tests. Real carriers in such a crystal may hop as small polarons, which are left out.", "In reality an actinide's 5f bands are much changed by spin–orbit coupling and by correlation, which are left out, so the figures for any edge that is made of them are only a rough guide.", "VASP can't search for the lowest filling of the f orbitals, so it was started from the one that our DFT code found, and kept that."], "run_times": {"this_calculation": ["Our DFT code, r²SCAN+U single point, 4 runs (12 atoms, spin-polarised): from 32 s (16 k-points, light settings) to 1.9 min (24 k-points) on 4 vCPUs (Intel Xeon), summing to 4.2 min.", "Our DFT code, r²SCAN+U single point (12 atoms, 96 k-points, spin-polarised): 70 s on 16 vCPUs (Intel Xeon).", "Our DFT code, r²SCAN+U search for the lowest filling of the orbitals, 2 runs (12 atoms, 8 k-points, spin-polarised, light settings): 24 to 58 s each on 4 vCPUs (Intel Xeon).", "BoltzTraP2, band interpolation and Boltzmann transport (12 atoms, 10 bands, 562 irreducible k-points): 4 s on 4 vCPUs (Intel Xeon)."]}}], "notes_on_the_results": {"notes": ["The gap of these bands, 1.66 eV, is well under HSE06's, 2.89, so their edges may be other states than the real ones, or have other shapes.", "The remaining notes are on the crystal's structure and ground state.", "The magnetic order is undecided, since the lowest states are too close to rank with confidence.", "The gap depends on the order: in r²SCAN+U and on the same k-points, another state, with opposed spins and no net moment, has a gap that is 0.08 eV wider."], "on_the_method": {"known_error": "We have no test on magnets or on bands as narrow as its electrons' and holes', whose masses depend strongly on the functional and the U, and whose real carriers often hop as small polarons."}}, "run_times": {"this_property": ["Our DFT code, r²SCAN+U single point with band energies, 5 runs (12 atoms, 108 k-points, spin-polarised): from 53 s (bands at 44 k-points) to 2.7 min (bands at 289 k-points) on 16 vCPUs (Intel Xeon), summing to 9.4 min.", "BoltzTraP2, band interpolation and Boltzmann transport (12 atoms, 12 bands, 550 irreducible k-points): 8 s on 4 vCPUs (AMD EPYC).", "Together these used 2.5 vCPU-hours."]}}